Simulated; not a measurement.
{"formula": "GeTe2O6", "space_group": "C2/c", "property": "orbital make-up of the electronic states", "method": {"name": "r²SCAN, with Löwdin's projections of the states", "program": "our DFT code", "known_error": "In our tests on 61 crystals, our DFT code and VASP agreed within 0.05 eV on a centre and 1 point on a share nine times in ten, but another choice of orbitals often changes a share by 10 to 60% of itself, and typically moves a centre by 0.1 eV, or by 0.3 for an early metal's d and 0.7 for a metal's p."}, "notes": ["Our DFT code projects the states on free atoms' orbitals, made orthogonal by Löwdin's method, and our own script averages over energy, so counts and shares are approximate.", "A shell's centre is the mean energy of the middle 80% of its filled states, over all its element's atoms, and its marks are the means around their 10% and 90% points. Its count includes its share of the bonds, so a formally empty shell has one too.", "What a shell has below the lowest energy that is counted, as in the 2s bands of N, O and F, is left out, so its count can be short.", "Energies are from the valence-band top, and states are counted down to −12 eV, or −17 for Ge 4s and Te 5s. A shell may have gaps between its marks, so its centre is a mean and needn't be a level. Weight in a distant band can pull a mark far out, and the centre too.", "The shares of the highest filled and the lowest empty state are means over any states that are degenerate with them. Those within 0.3 eV can differ, since a flatter band nearby can outweigh that state.", "The rest of the states lies in shells that aren't named, such as most elements' outer s, or in no orbital, as between the atoms.", "These states are calculated without spin–orbit coupling, which would split Te 5p.", "The remaining notes are on the crystal's structure and ground state.", "The gap in r²SCAN is typically 20 to 30% too narrow, by our tests."], "values": {"filled_shells": {"Ge 4s": {"electrons_per_atom": 0.5, "centre_eV": -8.12, "lower_mark_eV": -10.9, "upper_mark_eV": -4.9}, "Ge 4p": {"electrons_per_atom": 1.0, "centre_eV": -4.71, "lower_mark_eV": -7.6, "upper_mark_eV": -2.4}, "Te 5s": {"electrons_per_atom": 1.4, "centre_eV": -8.32, "lower_mark_eV": -11.2, "upper_mark_eV": -0.9}, "Te 5p": {"electrons_per_atom": 1.8, "centre_eV": -4.43, "lower_mark_eV": -6.7, "upper_mark_eV": -1.1}, "O 2p": {"electrons_per_atom": 5.0, "centre_eV": -2.9, "lower_mark_eV": -6.8, "upper_mark_eV": -1.0}}, "shares_within_0.3_eV_of_the_valence_band_top_percent": {"O 2p": 75, "Te 5s": 11, "Te 5p": 11, "Ge 4p": 1, "the rest": 2}, "shares_within_0.3_eV_of_the_conduction_band_bottom_percent": {"Te 5p": 57, "O 2p": 19, "Ge 4s": 6, "Ge 4p": 1, "Te 5s": 1, "the rest": 16}, "shares_of_the_highest_filled_state_percent": {"O 2p": 76, "Te 5p": 11, "Te 5s": 11, "the rest": 2}, "shares_of_the_lowest_empty_state_percent": {"Te 5p": 64, "O 2p": 17, "Ge 4p": 2, "the rest": 16}}, "structure": {"cell": {"a": 10.451, "b": 9.842, "c": 9.033, "beta": 124.97}, "sites": [["Ge", "4e", 0, 0.1969, 0.25], ["Te", "8f", 0.1618, 0.4714, 0.5273], ["O", "8f", 0.0858, 0.4884, 0.6714], ["O", "8f", 0.0966, 0.2872, 0.4555], ["O", "8f", 0.1415, 0.1005, 0.2534]], "relaxed_in": "r²SCAN", "starting_structure": "a calculated one from the Alexandria database"}, "ground_state": {"method": "r²SCAN", "program": "our DFT code", "energy_above_hull_meV_per_atom": 106, "magnetic_order": "none"}, "notes_on_the_results": {"notes": ["The remaining notes are on the crystal's structure and ground state.", "The crystal lies 106 meV per atom above another structure of this formula, a measured one (COD 2017124) in space group P2_1/c."]}, "run_times": {"this_property": ["Our DFT code, r²SCAN single point with density of states (18 atoms, 4×4×4 k-mesh, 9×9×9 k-mesh for the density of states): 51 s on 16 vCPUs (AMD EPYC)."]}}